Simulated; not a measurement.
{"formula": "Sc4Ag", "space_group": "C2/m", "property": "Bader charges", "method": {"name": "r²SCAN, with Bader's analysis of the density", "program": "our DFT code", "known_error": "In our tests on over 100 crystals, our DFT code's and VASP's mean charges of an element differed by 0.01 e in the median, and by about 0.3 e at most, in perchlorates, where our DFT code's match a calculation with all the electrons."}, "notes": ["Sites are numbered by element in the order of the structure's list, and are given only where an element's atoms differ by 0.05 e or more.", "A Bader charge is not an oxidation state: in a salt it's usually smaller, and in an alloy it also counts how the atoms share the space.", "Our own script averages the atoms' charges, and gives any maximum of the density on a bond between two like atoms of a non-metal or metalloid to those atoms.", "Electrons between the atoms, as in an electride, count as an atom's unless the density has a maximum there."], "caution": "The crystal's structure or ground state is in some doubt; see the notes after the results.", "values": {"mean_charges_e": {"Sc": 0.53, "Ag": -2.14}, "charges_of_unlike_sites_e": {"Sc1": 0.67, "Sc2": 0.4}, "mean_basin_volumes_Å3": {"Sc": 20.6, "Ag": 33.2}}, "structure": {"cell": {"a": 11.308, "b": 3.425, "c": 7.711, "beta": 129.24}, "sites": [["Sc", "4i", 0.2395, 0, 0.8215], ["Sc", "4i", 0.4338, 0, 0.6362], ["Ag", "2a", 0, 0, 0]], "relaxed_in": "r²SCAN", "starting_structure": "a calculated one from the Alexandria database"}, "ground_state": {"method": "r²SCAN", "program": "our DFT code", "energy_above_hull_meV_per_atom": 65, "magnetic_order": "ferromagnetic", "kind_of_order_is_decided_in_this_method": false}, "notes_on_the_results": {"notes": ["The remaining notes are on the crystal's structure and ground state.", "The magnetic order is undecided, since a rougher run with opposed spins, which are slight within the atomic spheres, ended near or below parallel spins and wasn't followed up. DFT often gives a metal weak moments that the real one lacks, so this one's may not be real."]}, "run_times": {"this_property": ["Our DFT code, r²SCAN single point with Bader charges (5 atoms, 800 k-points, spin-polarised): 52 s on 16 vCPUs (AMD EPYC)."]}}